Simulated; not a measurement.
{"formula": "AgAuIn2S4", "space_group": "I-42m", "property": "Raman spectrum", "method": {"name": "harmonic modes at Γ, from force constants by displacements in r²SCAN+rVV10, and Born charges and Raman tensors by perturbation theory in r²SCAN, with Placzek's formula for a powder's areas at 532 nm and 300 K, off resonance", "program": "The DFT code, with our own scripts for the modes, their symmetries and their areas", "known_error": "In our tests on 40 insulators, half of 110 measured Raman lines were met within 1.4%, and nine in ten within 7%; none of those crystals had an imaginary mode at Γ."}, "notes": ["Strongest means of largest area. Widths aren't calculated, and a narrow line may stand taller.", "A mode whose frequency is imaginary or zero has no Raman strength.", "Only a few kinds of bond are examined in naming a mode's motion, so it may also stretch others.", "Polar modes are given at their transverse frequencies, with only the Raman area that is scattered within about 15 cm⁻¹ of those. Their longitudinal and oblique waves scatter at other frequencies, and are left out of the lines, the total and the shares.", "A negative frequency is an imaginary one.", "Stability away from Γ wasn't calculated.", "The values leave out spin–orbit coupling.", "The remaining notes are on the crystal's structure and ground state.", "The ground state's two gaps alone don't show whether spin–orbit coupling has inverted the bands.", "r²SCAN+rVV10 puts Cu's and Ag's filled d levels too high, so such a compound's gap is typically 0.6 to 1.1 eV too narrow, and can close."], "caution": "Some of these results are doubtful; see the notes after them.", "structure": {"cell": {"a": 5.677, "c": 11.906}, "sites": [["Ag", "2a", 0, 0, 0], ["Au", "2b", 0, 0, 0.5], ["In", "4d", 0, 0.5, 0.25], ["S", "8i", 0.2477, 0.2477, 0.3729]], "relaxed_in": "r²SCAN+rVV10", "starting_structure": "a calculated one from the Alexandria database"}, "values": {"lines_allowed_by_symmetry": 14, "strongest_line_cm-1": null, "strongest_line_percent_of_area": null, "strongest_line_efficiency_1e-9_per_cm_per_sr": null, "total_efficiency_1e-9_per_cm_per_sr": null, "lines": [{"frequency_cm-1": -33, "symmetry": "E", "area_percent_of_strongest": null, "kinetic_energy_and_motion": "Au 58%, In 33%"}, {"frequency_cm-1": -7, "symmetry": "B2", "area_percent_of_strongest": null, "kinetic_energy_and_motion": "Au 54%, Ag 35%"}, {"frequency_cm-1": 49, "symmetry": "E", "area_percent_of_strongest": null, "kinetic_energy_and_motion": "Ag 65%, In 20%"}, {"frequency_cm-1": 67, "symmetry": "B1", "area_percent_of_strongest": null, "kinetic_energy_and_motion": "In 87%"}, {"frequency_cm-1": 107, "symmetry": "B2", "area_percent_of_strongest": null, "kinetic_energy_and_motion": "Ag 44%, In 30%"}, {"frequency_cm-1": 131, "symmetry": "E", "area_percent_of_strongest": null, "kinetic_energy_and_motion": "In 76%"}, {"frequency_cm-1": 183, "symmetry": "E", "area_percent_of_strongest": null, "kinetic_energy_and_motion": "S 82%; stretches Au–S"}, {"frequency_cm-1": 245, "symmetry": "A1", "area_percent_of_strongest": null, "kinetic_energy_and_motion": "S 100%"}, {"frequency_cm-1": 269, "symmetry": "B2", "area_percent_of_strongest": null, "kinetic_energy_and_motion": "S 92%; stretches Au–S"}, {"frequency_cm-1": 280, "symmetry": "B2", "area_percent_of_strongest": null, "kinetic_energy_and_motion": "S 68%, In 32%; stretches In–S"}, {"frequency_cm-1": 290, "symmetry": "E", "area_percent_of_strongest": null, "kinetic_energy_and_motion": "S 85%; stretches In–S"}, {"frequency_cm-1": 297, "symmetry": "A1", "area_percent_of_strongest": null, "kinetic_energy_and_motion": "S 100%; stretches In–S and Au–S"}, {"frequency_cm-1": 299, "symmetry": "E", "area_percent_of_strongest": null, "kinetic_energy_and_motion": "S 84%, In 15%; stretches In–S"}, {"frequency_cm-1": 324, "symmetry": "B1", "area_percent_of_strongest": null, "kinetic_energy_and_motion": "S 87%; stretches In–S"}], "optical_modes_by_where_symmetry_allows_them": {"Raman": "2A1 + 2B1", "Raman and infrared": "4B2 + 6E", "neither Raman nor infrared": "A2"}, "mean_electronic_permittivity": null}, "ground_state": {"method": "r²SCAN+rVV10", "program": "dft", "energy_above_hull_meV_per_atom": 94, "magnetic_order": "none"}, "notes_on_the_results": {"notes": ["In r²SCAN+rVV10 the crystal has almost no gap, so any laser would be in resonance.", "In r²SCAN+rVV10 the least direct gap is only 0.13 eV, under our limit of 0.3 eV, below which the response to a field may not be converged.", "In r²SCAN+rVV10 the least direct gap is only 0.13 eV, under our limit of 0.7 eV, below which a response of third order depends strongly on the gap, and may not be converged. So the lines' areas, the permittivity and any longitudinal frequency are unsettled, and nothing that rests on them counts as a value.", "Its lines under 50 cm⁻¹ aren't counted among the strongest, in the shares or in the efficiencies. They lie close to the laser's own line, and their areas go nearly as the inverse square of an unsure frequency. As calculated, and in percent of the strongest line above 50 cm⁻¹, the area is under 1 at 49 cm⁻¹.", "By the unsettled areas, the line of largest area above 50 cm⁻¹, at 297 cm⁻¹ and of symmetry A1, has an efficiency of 218796 × 10⁻⁹ per cm and steradian, and 64% of the area of all the transverse lines above 50 cm⁻¹. Together, they have 344511 × 10⁻⁹ per cm and steradian.", "In the vibration at 297 cm⁻¹, with the largest move of an atom taken as 0.1 Å, the first-order changes of length include +0.06 Å for In–S (2.48 Å long), −0.07 Å for Au–S (2.50 Å long) and −0.05 Å for Ag–S (2.53 Å long).", "With a least direct gap of only 0.13 eV in r²SCAN+rVV10, the Raman strengths are rough, and in our test a gap of 1.2 eV gave ZnO the wrong strongest line. They grow fast as a gap narrows, so any error in the gap shows in them, and a laser of 2.33 eV that is near the real gap, or above it, gives other strengths, by resonance.", "An imaginary frequency means that in r²SCAN+rVV10 the crystal would distort along that vibration. Moving the atoms along the vibration at 33i cm⁻¹ would lower the space group to Cm or C2, or further, depending on how its components are combined."]}, "run_times": {"this_property": ["r²SCAN+rVV10 finite-difference Γ-point phonons with their ground state, 2 runs (8 atoms): 79 s (200 k-points) and 9.1 min (864 k-points) on 16 vCPUs (Intel Xeon).", "r²SCAN DFPT permittivity and Born charges with their ground state (8 atoms, 200 k-points, 600-point k-mesh for the density and further k-points of its own for the field's response): 97 s on 16 vCPUs (Intel Xeon).", "r²SCAN DFPT Raman tensors and χ⁽²⁾ with their ground state (8 atoms, 4×4×4 k-mesh, 8×8×8 k-mesh for the density and further k-points of its own for the field's response): 10 min on 16 vCPUs (Intel Xeon).", "Together these used 6.0 vCPU-hours."]}}